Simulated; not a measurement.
{"material": "amorphous Si₀.₉La₀.₁O₁.₄₂N₀.₃₅ on GaAs", "family": "amorphous insulators on silicon, germanium and other cubic channels", "design": {"channel": "GaAs", "host": "Si", "guest": "La", "share": 0.1, "nitrogen": 0.2}, "what": "one periodic stack of amorphous Si₀.₉La₀.₁O₁.₄₂N₀.₃₅ and GaAs(001), with two interfaces", "formula": "Ga48La5As40N21O84Si48", "method": "A stack is periodic, with two abrupt interfaces on GaAs(001), and has no native oxide, interlayer, hydrogen or fixed charge. Both of the channel's faces end in Ga. The insulator has just enough extra anions to take the electrons of the faces' cut bonds. The insulator was melted and quenched between the faces by the learned potential PET-MAD, with every mass set to 25 u, under restraints that keep the channel whole, its back bonds free of anions, the anions apart and the film unpolarised. Then r²SCAN relaxed it for up to about eight steps at one k-point, with the channel's inner planes held, and lined up the two sides by the potentials at their atoms. The insulator's edges are medians over 6 cells of the glass alone, which PET-MAD quenched and r²SCAN relaxed. They are from PBE0 with 1/ε∞ of exact exchange, in one snapshot of PET-MAD's zero-point and 300 K vibrations. The channel's edges are HSE06's at r²SCAN's lattice, with the valence edge raised as spin–orbit coupling raises r²SCAN's. The code is our DFT code, but for the channel's lattice and spin–orbit shift and the glass's ε∞, which are VASP's.", "check_against_measurements": {"summary": "This method failed its check, against internal photoemission from one group on 12 channels and photoemission from seven groups on silicon. Between channels, a change in the insulator's conduction edge over the channel's valence edge was 0.68 eV off (root mean square), where 0.5 was allowed and predicting no change gives 0.70. A change of insulator was 0.69 eV off for electrons, against 0.64, and 0.87 for holes, against 0.92. Without silica, both were about twice as far off as predicting no change. Against internal photoemission, the conduction edges of insulators other than silica lay 0.5 eV too low on silicon, on average, and 0.5 eV too high on germanium. Barriers for holes were 0.7 eV too high on average, and Al₂O₃'s and HfO₂'s on silicon 0.9 to 2.3 eV too high. Nine of the alloy channels weren't compared, SiGe among them. The channel's gap, which the barrier for electrons subtracts, is unchecked, as are the density, the permittivity and the bonds.", "properties": {}}, "caveats": ["The potential feels no long-range field, and it sets where the ions near the interface end up, and so the interface's dipole. Melting eight pairs again in r²SCAN moved their mean barriers by up to 0.7 eV, and the standard errors leave that out.", "A stack has a gap if r²SCAN gives it over 0.3 eV at its one k-point. The others are averaged in, and the mean is unsound if they are the majority.", "By our own rule, a cell is partly crystallised if its cations' strongest Bragg peak is over half a perfect crystal's. Glassy ones have 0.15 to 0.4 of it, and some lie between.", "The hybrid's gaps of these glasses can miss those of real films by about 2 eV either way. Silica's is 9.9 eV against a measured 8.9 (Afanas'ev and Stesmans, 2000)."], "this_stack": {"electron_barrier_ev": 2.344, "hole_barrier_ev": 3.401, "r2scan_gap_at_one_k_point_ev": 1.333}, "mean_of_all_stacks": {"electron_barrier_ev": 3.13, "hole_barrier_ev": 2.609, "percent_with_a_gap": 80.0}, "partly_crystallised": false, "strongest_bragg_peak_of_the_cations": 0.146, "mean_atom_of_the_channel_faces": {"bonds_to_insulator_anions": 1.75, "bonds_to_insulator_cations": 0.0, "bonds_along_the_face": 0.0, "share_with_under_four_bonds": 0.25}, "largest_force_left_ev_angstrom": 0.116, "quench_ps": 13.8, "structure_from_learned_potential": {"lattice_angstrom": [[11.336, 0.0, 0.0], [0.0, 11.336, 0.0], [0.0, 0.0, 32.944]], "sites_fractional": [["Ga", 0.9746, 0.9849, 0.4069], ["Ga", 0.3015, 0.3028, 0.4333], ["Ga", 0.9398, 0.4333, 0.4376], ["Ga", 0.2083, 0.7306, 0.4395], ["Ga", 0.542, 0.0063, 0.4301], ["Ga", 0.7326, 0.2271, 0.4294], ["Ga", 0.4954, 0.5206, 0.428], ["Ga", 0.693, 0.717, 0.4241], ["As", 0.1206, 0.3736, 0.3927], ["As", 0.3896, 0.1326, 0.3928], ["As", 0.1375, 0.872, 0.3869], ["As", 0.3505, 0.6286, 0.3886], ["As", 0.6208, 0.378, 0.3869], ["As", 0.872, 0.1435, 0.379], ["As", 0.6244, 0.8729, 0.3809], ["As", 0.8657, 0.6102, 0.3947], ["Ga", 0.0124, 0.259, 0.3422], ["Ga", 0.2636, 0.0108, 0.3461], ["Ga", 0.9947, 0.7418, 0.3466], ["Ga", 0.2361, 0.496, 0.3453], ["Ga", 0.5004, 0.2524, 0.3447], ["Ga", 0.7513, 0.0016, 0.3411], ["Ga", 0.4896, 0.7475, 0.3439], ["Ga", 0.7491, 0.4961, 0.3448], ["As", 0.125, 0.125, 0.3011], ["As", 0.375, 0.375, 0.3011], ["As", 0.125, 0.625, 0.3011], ["As", 0.375, 0.875, 0.3011], ["As", 0.625, 0.125, 0.3011], ["As", 0.875, 0.375, 0.3011], ["As", 0.625, 0.625, 0.3011], ["As", 0.875, 0.875, 0.3011], ["Ga", 0.0, 0.0, 0.2581], ["Ga", 0.25, 0.25, 0.2581], ["Ga", 0.0, 0.5, 0.2581], ["Ga", 0.25, 0.75, 0.2581], ["Ga", 0.5, 0.0, 0.2581], ["Ga", 0.75, 0.25, 0.2581], ["Ga", 0.5, 0.5, 0.2581], ["Ga", 0.75, 0.75, 0.2581], ["As", 0.125, 0.375, 0.2151], ["As", 0.375, 0.125, 0.2151], ["As", 0.125, 0.875, 0.2151], ["As", 0.375, 0.625, 0.2151], ["As", 0.625, 0.375, 0.2151], ["As", 0.875, 0.125, 0.2151], ["As", 0.625, 0.875, 0.2151], ["As", 0.875, 0.625, 0.2151], ["Ga", 0.0, 0.25, 0.1721], ["Ga", 0.25, 0.0, 0.1721], ["Ga", 0.0, 0.75, 0.1721], ["Ga", 0.25, 0.5, 0.1721], ["Ga", 0.5, 0.25, 0.1721], ["Ga", 0.75, 0.0, 0.1721], ["Ga", 0.5, 0.75, 0.1721], ["Ga", 0.75, 0.5, 0.1721], ["As", 0.125, 0.125, 0.129], ["As", 0.375, 0.375, 0.129], ["As", 0.125, 0.625, 0.129], ["As", 0.375, 0.875, 0.129], ["As", 0.625, 0.125, 0.129], ["As", 0.875, 0.375, 0.129], ["As", 0.625, 0.625, 0.129], ["As", 0.875, 0.875, 0.129], ["Ga", 0.0028, 0.0028, 0.0861], ["Ga", 0.2518, 0.2482, 0.0857], ["Ga", 0.005, 0.4993, 0.0867], ["Ga", 0.2563, 0.7488, 0.0841], ["Ga", 0.5043, 0.9955, 0.0835], ["Ga", 0.7503, 0.2488, 0.0865], ["Ga", 0.499, 0.5047, 0.0881], ["Ga", 0.7505, 0.7491, 0.0857], ["As", 0.1398, 0.3832, 0.0396], ["As", 0.3797, 0.1288, 0.0422], ["As", 0.1356, 0.8847, 0.044], ["As", 0.3961, 0.6272, 0.0395], ["As", 0.6301, 0.3868, 0.0482], ["As", 0.8724, 0.121, 0.0419], ["As", 0.6335, 0.8681, 0.0382], ["As", 0.8841, 0.6254, 0.046], ["Ga", 0.9706, 0.2853, 0.0104], ["Ga", 0.2464, 0.0159, 0.9983], ["Ga", 0.0014, 0.7618, 0.006], ["Ga", 0.3042, 0.4776, 0.9972], ["Ga", 0.5125, 0.2622, 0.0061], ["Ga", 0.7934, 0.9543, 0.9966], ["Ga", 0.553, 0.7156, 0.9901], ["Ga", 0.7506, 0.5118, 0.0042], ["Si", 0.2396, 0.9423, 0.5624], ["O", 0.433, 0.9375, 0.7969], ["O", 0.697, 0.3962, 0.7225], ["O", 0.6199, 0.6019, 0.5861], ["O", 0.2165, 0.2521, 0.4771], ["O", 0.8337, 0.9443, 0.6389], ["O", 0.9458, 0.6585, 0.7551], ["N", 0.4228, 0.3993, 0.4575], ["O", 0.3494, 0.9476, 0.9633], ["Si", 0.5795, 0.6251, 0.8379], ["Si", 0.9852, 0.7042, 0.7094], ["Si", 0.9845, 0.4443, 0.6777], ["O", 0.4169, 0.389, 0.8878], ["O", 0.2924, 0.6004, 0.6738], ["Si", 0.2942, 0.2231, 0.516], ["N", 0.1203, 0.4084, 0.8474], ["Si", 0.0838, 0.945, 0.8186], ["O", 0.3819, 0.3242, 0.5338], ["O", 0.5809, 0.0061, 0.5346], ["O", 0.5489, 0.7693, 0.5289], ["O", 0.0479, 0.3994, 0.5564], ["O", 0.4863, 0.771, 0.9431], ["O", 0.9382, 0.5808, 0.6847], ["O", 0.4881, 0.5393, 0.8147], ["O", 0.7427, 0.7338, 0.6571], ["O", 0.5868, 0.1084, 0.91], ["O", 0.2315, 0.8049, 0.5714], ["Si", 0.2053, 0.1781, 0.9246], ["Si", 0.963, 0.4822, 0.5282], ["O", 0.8664, 0.3856, 0.979], ["O", 0.0986, 0.6759, 0.9728], ["O", 0.2206, 0.3208, 0.9347], ["O", 0.0835, 0.7292, 0.4742], ["Si", 0.6245, 0.039, 0.6876], ["Si", 0.879, 0.1264, 0.8176], ["N", 0.9318, 0.8367, 0.7003], ["O", 0.2512, 0.992, 0.7247], ["O", 0.9598, 0.0118, 0.8262], ["O", 0.715, 0.3733, 0.6392], ["O", 0.1559, 0.1049, 0.9625], ["Si", 0.4502, 0.0018, 0.5121], ["O", 0.1198, 0.8767, 0.8609], ["O", 0.6089, 0.0061, 0.6377], ["Si", 0.1189, 0.133, 0.5858], ["O", 0.9935, 0.4483, 0.6282], ["O", 0.8695, 0.9073, 0.438], ["N", 0.9839, 0.3881, 0.9063], ["N", 0.6648, 0.6087, 0.9684], ["O", 0.4727, 0.4391, 0.6014], ["O", 0.1952, 0.0194, 0.6011], ["Si", 0.6245, 0.165, 0.8186], ["O", 0.0197, 0.4062, 0.7691], ["Si", 0.0954, 0.3777, 0.6019], ["La", 0.6024, 0.2517, 0.5876], ["O", 0.7246, 0.8667, 0.4941], ["Si", 0.428, 0.8527, 0.8371], ["Si", 0.494, 0.5561, 0.5723], ["O", 0.5952, 0.0988, 0.7758], ["O", 0.5794, 0.5963, 0.8872], ["O", 0.7462, 0.1108, 0.8365], ["Si", 0.2913, 0.6965, 0.5463], ["Si", 0.3644, 0.3209, 0.9253], ["O", 0.9241, 0.535, 0.8491], ["Si", 0.4696, 0.0413, 0.7643], ["O", 0.1285, 0.7096, 0.7074], ["O", 0.7563, 0.0858, 0.5821], ["O", 0.7596, 0.0237, 0.9495], ["Si", 0.1974, 0.7602, 0.8705], ["O", 0.6302, 0.3057, 0.8122], ["Si", 0.226, 0.0973, 0.7575], ["La", 0.7868, 0.5841, 0.6143], ["N", 0.1244, 0.6332, 0.8896], ["O", 0.7963, 0.2341, 0.9205], ["O", 0.8213, 0.4575, 0.5331], ["N", 0.8875, 0.0294, 0.5063], ["O", 0.0745, 0.8385, 0.7853], ["O", 0.3653, 0.3838, 0.6732], ["Si", 0.7876, 0.9793, 0.4702], ["O", 0.708, 0.8622, 0.5779], ["O", 0.2818, 0.5515, 0.9486], ["Si", 0.862, 0.1162, 0.5484], ["O", 0.6372, 0.2091, 0.978], ["O", 0.9554, 0.6196, 0.5438], ["O", 0.8951, 0.3346, 0.6906], ["Si", 0.1186, 0.4671, 0.8001], ["N", 0.557, 0.667, 0.4521], ["Si", 0.0402, 0.2919, 0.8695], ["Si", 0.1301, 0.3403, 0.7409], ["O", 0.5383, 0.7643, 0.8346], ["N", 0.718, 0.6017, 0.8195], ["N", 0.4217, 0.9365, 0.8827], ["Si", 0.0111, 0.7135, 0.7939], ["Si", 0.6904, 0.5906, 0.9181], ["O", 0.1706, 0.6277, 0.5367], ["Si", 0.8046, 0.8466, 0.6765], ["Si", 0.7594, 0.3462, 0.508], ["La", 0.9085, 0.0875, 0.7092], ["O", 0.3631, 0.1423, 0.7684], ["O", 0.1126, 0.6106, 0.8038], ["N", 0.1311, 0.1961, 0.739], ["O", 0.9383, 0.2433, 0.8391], ["La", 0.7796, 0.4268, 0.7823], ["O", 0.75, 0.4583, 0.9148], ["O", 0.2608, 0.7757, 0.9177], ["N", 0.3552, 0.1679, 0.9126], ["N", 0.6147, 0.3307, 0.5173], ["O", 0.7217, 0.9399, 0.7047], ["O", 0.4184, 0.2267, 0.6144], ["O", 0.9184, 0.7448, 0.8297], ["Si", 0.8283, 0.6468, 0.8493], ["N", 0.4642, 0.91, 0.4711], ["O", 0.1554, 0.9746, 0.5221], ["N", 0.8181, 0.3371, 0.4607], ["O", 0.3458, 0.7227, 0.4995], ["O", 0.1135, 0.1783, 0.8859], ["O", 0.9041, 0.8556, 0.9795], ["N", 0.6851, 0.0782, 0.4522], ["Si", 0.3577, 0.9117, 0.7055], ["N", 0.7085, 0.1673, 0.6885], ["Si", 0.0402, 0.5082, 0.8775], ["Si", 0.3712, 0.3557, 0.6232], ["O", 0.8659, 0.155, 0.77], ["Si", 0.6428, 0.8744, 0.5344], ["N", 0.9927, 0.0727, 0.5684], ["O", 0.4984, 0.1442, 0.8437], ["O", 0.2069, 0.1943, 0.5533], ["Si", 0.6947, 0.1435, 0.9398], ["O", 0.3818, 0.6428, 0.5785], ["O", 0.8209, 0.2468, 0.5393], ["Si", 0.0115, 0.9678, 0.5301], ["N", 0.1249, 0.4223, 0.6965], ["O", 0.3513, 0.7802, 0.7293], ["O", 0.1786, 0.037, 0.8003], ["O", 0.374, 0.9601, 0.5508], ["O", 0.4145, 0.3595, 0.9715], ["O", 0.7928, 0.6753, 0.8962], ["N", 0.2308, 0.4227, 0.6173], ["Si", 0.7376, 0.3168, 0.6843], ["Si", 0.4618, 0.0856, 0.8886], ["O", 0.0141, 0.4835, 0.4834], ["O", 0.0815, 0.2386, 0.6162], ["O", 0.9971, 0.8282, 0.5391], ["La", 0.4183, 0.3647, 0.8209], ["Si", 0.2638, 0.728, 0.6932], ["Si", 0.3892, 0.8616, 0.9284], ["Si", 0.7234, 0.9709, 0.6097], ["Si", 0.2473, 0.4655, 0.6683], ["Si", 0.4831, 0.7616, 0.484], ["O", 0.2286, 0.4091, 0.773], ["O", 0.3092, 0.766, 0.84], ["O", 0.4848, 0.5234, 0.5248], ["O", 0.2994, 0.846, 0.6647], ["Si", 0.1875, 0.6491, 0.9377], ["N", 0.4866, 0.9971, 0.7132], ["Si", 0.4815, 0.3907, 0.5048], ["Si", 0.0542, 0.7044, 0.5218], ["Si", 0.8477, 0.3652, 0.9291], ["O", 0.3938, 0.1264, 0.5005]]}, "structure_after_r2scan": {"lattice_angstrom": [[11.336, 0.0, 0.0], [0.0, 11.336, 0.0], [0.0, 0.0, 32.944]], "sites_fractional": [["Ga", 0.9694, 0.981, 0.4083], ["Ga", 0.2954, 0.3011, 0.4332], ["Ga", 0.9335, 0.43, 0.4377], ["Ga", 0.2032, 0.7277, 0.4377], ["Ga", 0.536, 0.0033, 0.4301], ["Ga", 0.729, 0.2228, 0.4293], ["Ga", 0.4908, 0.5184, 0.4281], ["Ga", 0.6899, 0.7161, 0.4253], ["As", 0.1176, 0.3744, 0.3926], ["As", 0.3864, 0.1315, 0.3931], ["As", 0.1335, 0.8722, 0.3869], ["As", 0.3474, 0.6265, 0.3882], ["As", 0.6183, 0.3765, 0.3875], ["As", 0.87, 0.1404, 0.3793], ["As", 0.6216, 0.8706, 0.3811], ["As", 0.8611, 0.6085, 0.3956], ["Ga", 0.0109, 0.2573, 0.3425], ["Ga", 0.2619, 0.0101, 0.3461], ["Ga", 0.9923, 0.7395, 0.3471], ["Ga", 0.2347, 0.4938, 0.3447], ["Ga", 0.4987, 0.2508, 0.3447], ["Ga", 0.7489, 0.9988, 0.3414], ["Ga", 0.4875, 0.745, 0.3438], ["Ga", 0.7469, 0.4945, 0.3449], ["As", 0.125, 0.125, 0.3011], ["As", 0.375, 0.375, 0.3011], ["As", 0.125, 0.625, 0.3011], ["As", 0.375, 0.875, 0.3011], ["As", 0.625, 0.125, 0.3011], ["As", 0.875, 0.375, 0.3011], ["As", 0.625, 0.625, 0.3011], ["As", 0.875, 0.875, 0.3011], ["Ga", 0.0, 0.0, 0.2581], ["Ga", 0.25, 0.25, 0.2581], ["Ga", 0.0, 0.5, 0.2581], ["Ga", 0.25, 0.75, 0.2581], ["Ga", 0.5, 0.0, 0.2581], ["Ga", 0.75, 0.25, 0.2581], ["Ga", 0.5, 0.5, 0.2581], ["Ga", 0.75, 0.75, 0.2581], ["As", 0.125, 0.375, 0.2151], ["As", 0.375, 0.125, 0.2151], ["As", 0.125, 0.875, 0.2151], ["As", 0.375, 0.625, 0.2151], ["As", 0.625, 0.375, 0.2151], ["As", 0.875, 0.125, 0.2151], ["As", 0.625, 0.875, 0.2151], ["As", 0.875, 0.625, 0.2151], ["Ga", 0.0, 0.25, 0.1721], ["Ga", 0.25, 0.0, 0.1721], ["Ga", 0.0, 0.75, 0.1721], ["Ga", 0.25, 0.5, 0.1721], ["Ga", 0.5, 0.25, 0.1721], ["Ga", 0.75, 0.0, 0.1721], ["Ga", 0.5, 0.75, 0.1721], ["Ga", 0.75, 0.5, 0.1721], ["As", 0.125, 0.125, 0.129], ["As", 0.375, 0.375, 0.129], ["As", 0.125, 0.625, 0.129], ["As", 0.375, 0.875, 0.129], ["As", 0.625, 0.125, 0.129], ["As", 0.875, 0.375, 0.129], ["As", 0.625, 0.625, 0.129], ["As", 0.875, 0.875, 0.129], ["Ga", 0.0029, 0.002, 0.0862], ["Ga", 0.2511, 0.2477, 0.0857], ["Ga", 0.0061, 0.4977, 0.0867], ["Ga", 0.2565, 0.7472, 0.0843], ["Ga", 0.5043, 0.9943, 0.0835], ["Ga", 0.751, 0.247, 0.0868], ["Ga", 0.4992, 0.5041, 0.0881], ["Ga", 0.7497, 0.7492, 0.0858], ["As", 0.1379, 0.3811, 0.0392], ["As", 0.3775, 0.1261, 0.0424], ["As", 0.1338, 0.8813, 0.0443], ["As", 0.394, 0.6254, 0.0392], ["As", 0.6291, 0.3835, 0.0484], ["As", 0.8702, 0.1175, 0.0416], ["As", 0.6312, 0.8665, 0.038], ["As", 0.882, 0.6225, 0.0463], ["Ga", 0.9662, 0.2844, 0.0112], ["Ga", 0.2431, 0.0124, 0.9989], ["Ga", 0.9988, 0.7588, 0.0065], ["Ga", 0.3021, 0.4739, 0.9974], ["Ga", 0.5095, 0.2597, 0.0067], ["Ga", 0.7917, 0.9513, 0.9963], ["Ga", 0.5488, 0.7128, 0.9905], ["Ga", 0.747, 0.5098, 0.005], ["Si", 0.2331, 0.9381, 0.5627], ["O", 0.4235, 0.9295, 0.7975], ["O", 0.6871, 0.3877, 0.722], ["O", 0.6099, 0.5951, 0.587], ["O", 0.2093, 0.2507, 0.477], ["O", 0.824, 0.9321, 0.64], ["O", 0.9355, 0.6509, 0.7573], ["N", 0.4172, 0.3964, 0.4571], ["O", 0.3453, 0.9421, 0.964], ["Si", 0.5725, 0.6186, 0.839], ["Si", 0.9739, 0.6941, 0.7112], ["Si", 0.9756, 0.4344, 0.6792], ["O", 0.4069, 0.3836, 0.8877], ["O", 0.2809, 0.593, 0.6746], ["Si", 0.2865, 0.2194, 0.5156], ["N", 0.1116, 0.4027, 0.8482], ["Si", 0.0753, 0.9388, 0.82], ["O", 0.3771, 0.3179, 0.5334], ["O", 0.5728, 0.0041, 0.5345], ["O", 0.5406, 0.7667, 0.5292], ["O", 0.0394, 0.3966, 0.5573], ["O", 0.4818, 0.7661, 0.9432], ["O", 0.9268, 0.5698, 0.6872], ["O", 0.4832, 0.5328, 0.8148], ["O", 0.7319, 0.722, 0.6584], ["O", 0.5803, 0.1043, 0.9105], ["O", 0.2269, 0.8006, 0.5714], ["Si", 0.1996, 0.1724, 0.9256], ["Si", 0.9567, 0.4774, 0.5279], ["O", 0.8603, 0.3821, 0.9801], ["O", 0.0975, 0.6702, 0.9743], ["O", 0.2149, 0.3147, 0.9362], ["O", 0.0779, 0.7224, 0.4722], ["Si", 0.6142, 0.0296, 0.6884], ["Si", 0.8708, 0.1206, 0.8195], ["N", 0.9189, 0.8259, 0.702], ["O", 0.2416, 0.9835, 0.7267], ["O", 0.9509, 0.0046, 0.8275], ["O", 0.7043, 0.3581, 0.6393], ["O", 0.1502, 0.0984, 0.9632], ["Si", 0.4417, 0.9975, 0.5118], ["O", 0.1133, 0.871, 0.862], ["O", 0.6002, 0.9973, 0.6384], ["Si", 0.1125, 0.1291, 0.5857], ["O", 0.9851, 0.4423, 0.6296], ["O", 0.8626, 0.9024, 0.4384], ["N", 0.9773, 0.3821, 0.9076], ["N", 0.6592, 0.6047, 0.9693], ["O", 0.4635, 0.4308, 0.6013], ["O", 0.1886, 0.0156, 0.6012], ["Si", 0.6166, 0.158, 0.8189], ["O", 0.0103, 0.3998, 0.7702], ["Si", 0.0864, 0.3727, 0.6026], ["La", 0.5884, 0.2383, 0.5844], ["O", 0.7157, 0.8636, 0.4939], ["Si", 0.4201, 0.846, 0.838], ["Si", 0.4848, 0.5482, 0.5726], ["O", 0.587, 0.0888, 0.7766], ["O", 0.5721, 0.5886, 0.888], ["O", 0.7373, 0.1049, 0.8379], ["Si", 0.2844, 0.6918, 0.546], ["Si", 0.3581, 0.3156, 0.9259], ["O", 0.9166, 0.5306, 0.8509], ["Si", 0.4603, 0.0335, 0.7652], ["O", 0.1171, 0.7009, 0.7088], ["O", 0.7512, 0.0794, 0.584], ["O", 0.7542, 0.018, 0.9491], ["Si", 0.1907, 0.7544, 0.8717], ["O", 0.6222, 0.2983, 0.8112], ["Si", 0.2172, 0.0902, 0.7589], ["La", 0.7715, 0.5682, 0.6176], ["N", 0.1182, 0.6274, 0.8909], ["O", 0.7896, 0.23, 0.9211], ["O", 0.8155, 0.4513, 0.5334], ["N", 0.8801, 0.0249, 0.5067], ["O", 0.0661, 0.8326, 0.7864], ["O", 0.3576, 0.3773, 0.6739], ["Si", 0.7806, 0.9758, 0.4704], ["O", 0.6992, 0.8582, 0.5778], ["O", 0.2796, 0.5464, 0.9487], ["Si", 0.8547, 0.1105, 0.5493], ["O", 0.6327, 0.2029, 0.9787], ["O", 0.9479, 0.6159, 0.5411], ["O", 0.8853, 0.3252, 0.6911], ["Si", 0.1097, 0.4607, 0.801], ["N", 0.5529, 0.6645, 0.4523], ["Si", 0.033, 0.2858, 0.8709], ["Si", 0.1208, 0.3323, 0.7421], ["O", 0.5302, 0.7575, 0.8356], ["N", 0.7115, 0.5972, 0.8206], ["N", 0.4146, 0.9312, 0.8832], ["Si", 0.0033, 0.7074, 0.7954], ["Si", 0.6831, 0.5858, 0.919], ["O", 0.1634, 0.6243, 0.536], ["Si", 0.7927, 0.8355, 0.6776], ["Si", 0.7537, 0.3406, 0.5082], ["La", 0.8974, 0.074, 0.7118], ["O", 0.3546, 0.1354, 0.7694], ["O", 0.1048, 0.6044, 0.8047], ["N", 0.1221, 0.1883, 0.7405], ["O", 0.9308, 0.2364, 0.8409], ["La", 0.7678, 0.425, 0.7821], ["O", 0.7447, 0.4543, 0.9156], ["O", 0.2559, 0.7701, 0.9184], ["N", 0.349, 0.1627, 0.9131], ["N", 0.6083, 0.3248, 0.5167], ["O", 0.7089, 0.9282, 0.7053], ["O", 0.4088, 0.2193, 0.6147], ["O", 0.9118, 0.7396, 0.8314], ["Si", 0.8213, 0.642, 0.8507], ["N", 0.4565, 0.9059, 0.471], ["O", 0.1491, 0.9712, 0.5225], ["N", 0.8131, 0.3325, 0.461], ["O", 0.34, 0.7175, 0.4995], ["O", 0.1077, 0.1728, 0.8869], ["O", 0.8995, 0.8494, 0.9795], ["N", 0.679, 0.075, 0.4523], ["Si", 0.3463, 0.9031, 0.7068], ["N", 0.701, 0.1554, 0.6901], ["Si", 0.033, 0.5021, 0.8788], ["Si", 0.3628, 0.3486, 0.6241], ["O", 0.8575, 0.1492, 0.772], ["Si", 0.6345, 0.8713, 0.5343], ["N", 0.9863, 0.0675, 0.5687], ["O", 0.4908, 0.1383, 0.8441], ["O", 0.1996, 0.1913, 0.5532], ["Si", 0.6891, 0.1383, 0.9402], ["O", 0.3723, 0.6342, 0.5784], ["O", 0.8098, 0.2397, 0.54], ["Si", 0.0048, 0.9636, 0.53], ["N", 0.1161, 0.4127, 0.6974], ["O", 0.3399, 0.771, 0.7304], ["O", 0.1702, 0.0311, 0.802], ["O", 0.3674, 0.958, 0.5512], ["O", 0.4108, 0.3547, 0.9715], ["O", 0.7836, 0.6722, 0.8971], ["N", 0.2223, 0.4151, 0.6183], ["Si", 0.7285, 0.3049, 0.6847], ["Si", 0.4555, 0.0803, 0.8893], ["O", 0.0104, 0.4745, 0.4835], ["O", 0.0728, 0.2334, 0.6162], ["O", 0.9922, 0.8235, 0.5373], ["La", 0.4102, 0.3588, 0.821], ["Si", 0.2521, 0.7199, 0.6943], ["Si", 0.3843, 0.8565, 0.929], ["Si", 0.7155, 0.9634, 0.6107], ["Si", 0.2382, 0.4573, 0.6692], ["Si", 0.4767, 0.7578, 0.4839], ["O", 0.2197, 0.4022, 0.7739], ["O", 0.3012, 0.7595, 0.8407], ["O", 0.48, 0.5176, 0.5249], ["O", 0.2864, 0.8387, 0.6661], ["Si", 0.1839, 0.6434, 0.9386], ["N", 0.4756, 0.989, 0.7139], ["Si", 0.4756, 0.3859, 0.5043], ["Si", 0.0479, 0.6994, 0.5199], ["Si", 0.8411, 0.3605, 0.9302], ["O", 0.3844, 0.1214, 0.4998]]}, "definitions": "The barrier for holes is the channel's valence edge less the insulator's, and that for electrons is the insulator's conduction edge less the channel's. By our own rule, the glass's valence edge passes over one filled level for every 20 anions, which in oxides usually puts it 0.2 to 0.7 eV under the highest, and with nitrogen can put it further. Its conduction edge passes over up to as many empty levels that are spread over fewer than ten atoms.", "run_times": ["r²SCAN and HSE06 on the channel's crystal in our DFT code (8 atoms): 46 s on 16 vCPUs (Intel Xeon).", "melt, quench and vibrations of the glass with PET-MAD, 6 runs (111 atoms): 949 to 2,438 s each on 4 vCPUs (AMD EPYC, Intel Xeon).", "r²SCAN relaxation of the glass in our DFT code, 6 runs (111 atoms): 104 to 341 s each on 16 vCPUs (AMD EPYC, Intel Xeon).", "levels of the glass in our DFT code, once with HSE06 and twice with dielectric-dependent PBE0, 6 runs (111 atoms): 205 to 1,278 s each on 16 vCPUs (AMD EPYC, Intel Xeon).", "melt and quench of the insulator on the channel with PET-MAD, 10 runs (246 atoms): 539 to 1,378 s each on 16 vCPUs (AMD EPYC, Intel Xeon).", "r²SCAN relaxation of the stack in our DFT code, 10 runs (246 atoms): 223 to 538 s each on 16 vCPUs (AMD EPYC, Intel Xeon)."]}